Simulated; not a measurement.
{"formula": "ThC", "space_group": "Fm-3m", "property": "relaxed structure and formation energy", "method": {"name": "r²SCAN", "program": "our DFT code", "known_error": "On alloys and other crystals with few anions or none in our tests, it missed measured formation enthalpies by 0.05 eV per atom and volumes by 1.5% on average. Its competing phases and elements may have used any of our builds. Put on one zero, their energies agreed within 0.13 meV per atom in nine of ten, but about one magnetic run in fifty ended in another state."}, "notes": ["A learned potential took the relaxation's first steps, and DFT finished it. No distortion of lower symmetry was looked for, except any that an order of spins or orbitals brings, so the crystal may be unstable against one.", "The values with spin–orbit coupling rest on a further run, with no atom moved. All the others leave it out. In our tests on ThN and ThTe, the coupling raised the formation energy by 0.01 eV per atom in our DFT code, but by 0.06 and 0.03 in VASP.", "The hull is built from a list of measured and predicted phases of these elements, in the same method. Most of those were relaxed by a learned potential and then loosely by DFT, which in a few left the potential's cell as it was.", "In our tests the cohesive energies of Th to Cm missed by up to 1 eV per atom.", "The states at the Fermi level are averaged over about 0.1 eV.", "The formation energy is relative to fcc Th and graphite.", "Our list of phases has no other structure of this formula, so none was compared.", "Thorium has no stable isotope, so this crystal is radioactive."], "values": {"formation_energy_eV_per_atom": -0.413, "energy_above_hull_meV_per_atom": 0, "cohesive_energy_eV_per_atom": 7.19, "band_gap_eV": 0.0, "states_at_fermi_level_per_eV_per_atom": 0.4, "unenhanced_sommerfeld_coefficient_mJ_per_K2_per_mol_of_atoms": 0.93, "density_g_per_cm3": 10.51, "volume_Å3_per_atom": 19.29, "magnetic_order": "none", "formation_energy_with_spin_orbit_eV_per_atom": -0.438, "band_gap_with_spin_orbit_eV": 0.0, "states_at_fermi_level_with_spin_orbit_per_eV_per_atom": 0.53, "dimensions_of_bonding": 3, "is_polar": false, "nearest_neighbours_Å": {"Th–C": 2.68}, "neighbours": {"Th": "6 C at 2.68 Å and 12 Th at 3.79 Å [ThC₆ octahedron]", "C": "6 Th at 2.68 Å"}, "lowest_mixture_of_other_formulas": [{"formula": "Th10C9", "space_group": "C2/c", "share_of_atoms": 0.864, "formation_energy_eV_per_atom": -0.415, "structure_is_by_analogy": true}, {"formula": "ThC2", "space_group": "C2/c", "share_of_atoms": 0.136, "formation_energy_eV_per_atom": -0.393, "structure_is_from": "the Materials Project"}], "energy_above_that_mixture_meV_per_atom": -2}, "measured": ["The measured bulk modulus is 147 GPa, for a composition of about ThC₀.₉₅, at 300 K, by x-ray diffraction under pressure, on a powder (Yu et al., Scientific Reports, 2017).", "The measured slope of the bulk modulus with pressure is 4.6, in a medium that was not quite hydrostatic, at 300 K, by x-ray diffraction under pressure, on a powder of about ThC₀.₉₅ (Yu et al., Scientific Reports, 2017).", "The measured mean linear thermal expansion is 6.53 × 10⁻⁶/K, from room temperature to 1,173 K, from the lattice parameters (Street and Waters, 1962).", "Measured: Sommerfeld coefficient 1.46 mJ/(K²·mol of atoms).", "Measured: band gap 0 eV (a metal, no gap).", "Measured: cohesive energy 1435 kJ/mol, or 7.436 eV per atom (heats of formation).", "Measured: cohesive energy 7.436 eV per atom (heats of formation).", "Measured: density 10.67 g/cm³ (cubic, theoretical).", "Measured: density 10.67 g/cm³ (NaCl type, X-ray density).", "Measured: density 10.65 g/cm³ (given as specific gravity).", "Measured: formation enthalpy -123.8 kJ/mol (298 K, standard enthalpy of formation).", "Measured: formation enthalpy -29.6 kcal/mol (298.15 K, combustion calorimetry)."], "structure": {"cell": {"a": 5.364}, "sites": [["Th", "4a", 0, 0, 0], ["C", "4b", 0.5, 0.5, 0.5]], "relaxed_in": "r²SCAN", "before_relaxation": {"source": "a calculated one from the Materials Project", "space_group": "Fm-3m", "cell": {"a": 5.363}, "sites": [["Th", "4a", 0, 0, 0], ["C", "4b", 0.5, 0.5, 0.5]]}}, "notes_on_the_results": {"notes": ["Through its 6 C, Th shares edges with 12 Th, and corners with 6 Th (Th–C–Th 180°).", "The relaxed crystal is itself among the listed phases, one from the Materials Project, and the Materials Project or the COD lists a sample in its space group.", "No lower state came from starting with parallel spins."]}, "run_times": {"relaxation_and_ground_state": ["Our DFT code, r²SCAN single point, 4 runs (2 atoms): from 3 s (11×11×11 k-mesh, light settings) to 5 s (11×11×11 k-mesh, spin-polarised, light settings) on 4 vCPUs (AMD EPYC), summing to 16 s.", "Our DFT code, r²SCAN relaxation, 2 runs (2 atoms, 4 steps): 5 s (14×14×14 k-mesh) and 7 s (5,488 k-points) on 4 vCPUs (AMD EPYC).", "Our DFT code, r²SCAN single point with band energies (2 atoms, 11×11×11 k-mesh, bands at 177 k-points): 6 s on 4 vCPUs (AMD EPYC).", "Our DFT code, r²SCAN single point with density of states (2 atoms, 15×15×15 k-mesh): 7 s on 4 vCPUs (AMD EPYC).", "Our DFT code, r²SCAN+SOC single point with density of states (2 atoms, 15×15×15 k-mesh): 12 s on 4 vCPUs (AMD EPYC).", "Together these used 3.5 vCPU-minutes."]}}